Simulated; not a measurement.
{"property": "segregation of a dopant, solute or vacancy to a planar fault", "host": "Cu", "host_structure": "fcc", "fault": "coherent twin boundary on (1 1 1)", "guest": "Ag on a site of Cu", "series": ["Guests on sites of Cu at the coherent twin boundary on (1 1 1) in fcc Cu"], "definition": "A segregation energy is that of the cell with the guest at a site, less that with it at the reference, 8.3 Å from the fault's middle. A negative one means that the fault binds the guest.", "method": "r²SCAN, with plane waves and PAW, in a fixed periodic cell of 192 sites, in which the faults lie 17 Å apart and the guest 8.8 Å from its images. The learned potential PET-MAD, which knows no charge, relaxed 15 starts, with the guest or its neighbours pushed off each site. r²SCAN relaxed every atom, from each ideal site, keeping each start's symmetry. The plane waves faded out smoothly about a cutoff of 450 eV, with Gaussian smearing of 0.2 eV, and energies are taken to zero width. It was relaxed on 4×4×1 k-points, and its energy is on 7×7×2. The DFT code's search for lower electronic states ran on each final structure, on the coarser mesh, and included magnetic ones. PBEsol and RPBE repeated the main sites as single points on r²SCAN's structures, at 360 and 360 eV. The structures were scaled by 0.997 for PBEsol and 1.027 for RPBE, which brings the pure host to that functional's own volume. There is no spin–orbit coupling, and no vibration or temperature. Neighbours are listed out to 3.08 Å, or to 1.22 times the nearest one's distance if that is more.", "known_errors": "No segregation energy has been checked directly. The changes that they imply in an intrinsic fault's energy missed their check against four measured alloys of Cu and Ag, with 5 to 10% of solute: all fell, as measured, but the median error was 75% (8 mJ/m²), and the three of Cu fell too far. Wider or longer cells, or denser k-meshes, moved the energies of ten substitutional solutes in nonmagnetic elemental metals by 0.005 eV (5%) on average, and at most by 0.02. Larger cells weren't tried in compounds. A search with three times the starts and no symmetry changed one of 13 cases drawn at random, none of them an interstitial, by over 0.01 eV. That was Ni in TiN, by 0.06, which can leave its site in several directions. A metal's expansion is an estimate, corrected by the finer mesh's stress and a guessed stiffness, and can differ by 0.05 Å from its relaxed structure's.", "segregation_energy_on_the_site_nearest_the_fault's_middle_eV": {"r2SCAN": -0.012, "PBEsol": -0.011, "RPBE": -0.009}, "agreement": "A method is within 0.01 of zero, so the sign is unsure. They span 0.003, or 28% of their mean size.", "sites": [{"height_ang": 0.0, "segregation_energy_eV": {"r2SCAN": -0.012, "PBEsol": -0.011, "RPBE": -0.009}, "r2SCAN": {"without_the_guest": {"stacking": "hexagonal", "neighbours_ang": "12 Cu at 2.530", "bader_charge_e": 0.0}, "neighbours_ang": "6 Cu at 2.585, 6 Cu at 2.602", "move_off_the_site_ang": 0.0, "bader_charge_e": -0.17, "segregation_on_the_coarser_mesh_eV": -0.014}}, {"height_ang": -2.07, "segregation_energy_eV": {"r2SCAN": -0.004, "PBEsol": -0.003, "RPBE": -0.003}, "r2SCAN": {"without_the_guest": {"stacking": "cubic", "neighbours_ang": "9 Cu at 2.528, 3 Cu at 2.532", "bader_charge_e": 0.0}, "neighbours_ang": "6 Cu at 2.584, 6 Cu at 2.598", "move_off_the_site_ang": 0.0, "bader_charge_e": -0.17, "segregation_on_the_coarser_mesh_eV": -0.005}}, {"height_ang": -4.13, "segregation_energy_eV": {"r2SCAN": 0.002}, "r2SCAN": {"without_the_guest": {"stacking": "cubic", "neighbours_ang": "12 Cu at 2.528", "bader_charge_e": 0.0}, "neighbours_ang": "6 Cu at 2.584, 6 Cu at 2.597", "move_off_the_site_ang": 0.0, "bader_charge_e": -0.17, "segregation_on_the_coarser_mesh_eV": 0.001}}, {"height_ang": -6.2, "segregation_energy_eV": {"r2SCAN": 0.0}, "r2SCAN": {"without_the_guest": {"stacking": "cubic", "neighbours_ang": "12 Cu at 2.528", "bader_charge_e": 0.0}, "neighbours_ang": "6 Cu at 2.584, 6 Cu at 2.597", "move_off_the_site_ang": 0.0, "bader_charge_e": -0.17, "segregation_on_the_coarser_mesh_eV": 0.001}}, {"height_ang": -8.26, "role": "the reference", "stands_at_eV": 0.0, "r2SCAN": {"without_the_guest": {"stacking": "cubic", "neighbours_ang": "12 Cu at 2.528", "bader_charge_e": 0.0}, "neighbours_ang": "6 Cu at 2.584, 6 Cu at 2.597", "move_off_the_site_ang": 0.0, "bader_charge_e": -0.17}}], "change_in_the_fault's_energy_for_each_percent_of_those_sites_mJ_per_m2": {"about": "It's an estimate for dilute guests spread at random, with no segregation. One part sums the energies on the 5 atomic planes of Cu nearest the fault, and is uncertain by about 0.7, from the reference alone. The other is from the fault's own stress, as each per cent changes the lattice by +0.183%, taken as alike along all axes.", "r2SCAN": -0.1, "its_parts": {"from_the_sites": -0.4, "from_the_lattice": 0.3}}, "relaxation_volume_at_the_reference_from_the_cell's_pressure_r2SCAN_ang3": 6.3, "clean_fault_r2SCAN": {"energy_mJ_per_m2": 24.3, "expansion_along_the_normal_ang": 0.01, "volume_for_each_site_ang3": 11.43}, "perfect_crystal_r2SCAN": {"space_group": "Fm-3m (225)", "unstrained_cell_to_which_the_indices_refer": {"a_ang": 3.576, "b_ang": 3.576, "c_ang": 3.576, "alpha": 90.0, "beta": 90.0, "gamma": 90.0}, "bulk_modulus_at_fixed_shape_and_sites_GPa": 162}, "structures_r2SCAN": {"about": "The atoms are those nearest the guest, in Å from it, with z along the fault's normal.", "cell_ang": [[7.585, -4.379, 0.0], [0.0, 8.759, 0.0], [0.0, 0.0, 33.043]], "at_a_height_of_0.0_ang": ["Ag 0.000 0.000 0.000", "Cu 1.300 2.235 0.000", "Cu 2.585 0.008 0.000", "Cu -1.286 -2.243 0.000", "Cu 1.286 -2.243 0.000", "Cu -2.585 0.008 0.000", "Cu -1.300 2.235 0.000", "Cu -1.294 0.747 -2.130", "Cu -1.294 0.747 2.130", "Cu 0.000 -1.494 -2.130", "Cu 0.000 -1.494 2.130", "Cu 1.294 0.747 -2.130", "Cu 1.294 0.747 2.130", "Cu -2.519 -1.454 -2.074", "Cu -2.519 -1.454 2.074", "Cu 2.519 -1.454 -2.074", "Cu 2.519 -1.454 2.074", "Cu 0.000 2.908 -2.074", "Cu 0.000 2.908 2.074", "Cu -3.785 -2.185 0.000", "Cu 0.000 4.371 0.000", "Cu 3.785 -2.185 0.000", "Cu -2.541 2.925 -2.082", "Cu -2.541 2.925 2.082", "Cu 1.262 -3.663 -2.082", "Cu 1.262 -3.663 2.082", "Cu -1.265 -0.731 -4.161", "Cu -1.265 -0.731 4.161", "Cu 0.000 1.461 -4.161", "Cu 0.000 1.461 4.161"], "at_the_reference": ["Ag 0.000 0.000 0.000", "Cu 1.292 2.238 0.000", "Cu 2.584 0.000 0.000", "Cu -1.292 -2.238 0.000", "Cu 1.292 -2.238 0.000", "Cu -2.584 0.000 0.000", "Cu -1.292 2.238 0.000", "Cu 1.294 0.747 -2.124", "Cu -1.294 -0.747 2.124", "Cu 1.294 -0.747 2.124", "Cu 0.000 -1.494 -2.124", "Cu 0.000 1.494 2.124", "Cu -1.294 0.747 -2.124", "Cu 2.521 1.456 2.071", "Cu -2.521 -1.456 -2.071", "Cu 0.000 -2.911 2.071", "Cu 2.521 -1.456 -2.071", "Cu -2.521 1.456 2.071", "Cu 0.000 2.911 -2.071", "Cu 3.793 2.190 0.000", "Cu 0.000 4.379 0.000", "Cu 3.793 -2.190 0.000", "Cu 2.540 -2.925 2.077", "Cu 1.263 -3.662 -2.077", "Cu -1.263 3.662 2.077", "Cu -2.540 2.925 -2.077", "Cu 1.265 0.731 4.156", "Cu -1.265 -0.731 -4.156", "Cu 0.000 -1.461 4.156", "Cu 1.265 -0.731 -4.156"]}, "run_times": ["r²SCAN relaxation of the perfect crystal, in the DFT code (1 atoms): 12 s on 8 vCPUs (AMD EPYC).", "r²SCAN relaxation of a fault, with single points of it and of the perfect crystal, in the DFT code, in which at least one calculation stopped for want of memory (16 atoms): 551 s on 16 vCPUs (AMD EPYC).", "a search of a guest's sites and forms on the learned potential PET-MAD (192 atoms): 84 s on 16 vCPUs (AMD EPYC).", "r²SCAN runs of the wide cell without a guest, in the DFT code, 2 runs (192 atoms): 61 to 359 s each on 16 vCPUs (AMD EPYC).", "r²SCAN relaxation and single point of a guest at one site, in the DFT code, 5 runs (192 atoms): 1,406 to 1,651 s each on 16 vCPUs (AMD EPYC).", "PBEsol search for the perfect crystal's volume, in the DFT code (1 atoms): 4 s on 8 vCPUs (AMD EPYC).", "PBEsol single points on r²SCAN's structures, in the DFT code, 3 runs (192 atoms): 480 to 896 s each on 16 vCPUs (AMD EPYC).", "RPBE search for the perfect crystal's volume, in the DFT code (1 atoms): 6 s on 8 vCPUs (AMD EPYC).", "RPBE single points on r²SCAN's structures, in the DFT code, 3 runs (192 atoms): 307 to 791 s each on 16 vCPUs (AMD EPYC)."]}